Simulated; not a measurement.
{"formula": "C18H16O6", "space_group": "P-1", "property": "relaxed structure and formation energy", "method": {"name": "r²SCAN+rVV10", "program": "dft", "known_error": "On molecular and organic crystals with hydrogen in our tests, none with a Hubbard U, it put 14 formation energies 0.1 eV per atom below their measured enthalpies, and made volumes 5% too small, on average. Its competing phases and elements may have used any of our builds. Put on one zero, their energies agreed within 0.13 meV per atom in nine of ten, but about one magnetic run in fifty ended in another state."}, "notes": ["The hull is built from a list of measured and predicted phases of these elements, in the same method. Most of those were relaxed by a learned potential and then loosely by DFT, which in a few left the potential's cell as it was.", "The formation energy leaves out zero-point energy, which matters with so much hydrogen.", "The cohesive energy is relative to free atoms, and not to free molecules.", "An organic compound can lie far above the hull and still keep, since its bonds change only over high barriers.", "The groups are judged by their atoms' distances, and leave out bonds to metals.", "A label such as C1 counts that element's sites, in the structure's order.", "The formation energy is relative to graphite, H₂ molecules and O₂ molecules.", "Our list of phases has no other structure of this formula, so none was compared."], "caution": "Some of these results are doubtful; see the notes after them.", "structure": {"cell": {"a": 4.586, "b": 8.363, "c": 9.593, "alpha": 94.07, "beta": 90.09, "gamma": 98.44}, "sites": [["C", "2i", 0.0099, 0.3216, 0.2291], ["C", "2i", 0.0492, 0.485, 0.286], ["C", "2i", 0.107, 0.4051, 0.7706], ["C", "2i", 0.1658, 0.0637, 0.2276], ["C", "2i", 0.1836, 0.7262, 0.882], ["C", "2i", 0.3022, 0.4535, 0.8825], ["C", "2i", 0.3091, 0.6853, 0.4449], ["C", "2i", 0.3404, 0.6144, 0.9386], ["C", "2i", 0.461, 0.3321, 0.9411], ["H", "2i", 0.0547, 1.0057, 0.7673], ["H", "2i", 0.078, 0.2796, 0.7309], ["H", "2i", 0.1096, 0.7289, 0.4848], ["H", "2i", 0.2355, 0.066, 0.1189], ["H", "2i", 0.2161, 0.8497, 0.9276], ["H", "2i", 0.3234, 0.0096, 0.2868], ["H", "2i", 0.4038, 0.7595, 0.362], ["H", "2i", 0.4684, 0.6869, 0.5291], ["O", "2i", 0.1737, 0.2247, 0.2901], ["O", "2i", 0.2443, 0.5196, 0.3922], ["O", "2i", 0.4292, 0.1906, 0.8908]], "relaxed_in": "r²SCAN+rVV10", "before_relaxation": {"source": "a measured one from the Crystallography Open Database", "space_group": "P-1", "cell": {"a": 4.661, "b": 8.477, "c": 9.811, "alpha": 94.86, "beta": 91.41, "gamma": 97.28}, "sites": [["C", "2i", 0.0104, 0.3236, 0.2269], ["C", "2i", 0.0524, 0.4852, 0.2811], ["C", "2i", 0.1019, 0.4061, 0.7748], ["C", "2i", 0.1538, 0.0647, 0.2327], ["C", "2i", 0.1838, 0.7241, 0.882], ["C", "2i", 0.2979, 0.454, 0.885], ["C", "2i", 0.3062, 0.6813, 0.4442], ["C", "2i", 0.3394, 0.6128, 0.9389], ["C", "2i", 0.4582, 0.3343, 0.9436], ["H", "2i", 0.0421, 0.9879, 0.7611], ["H", "2i", 0.075, 0.2988, 0.7384], ["H", "2i", 0.1283, 0.7173, 0.4764], ["H", "2i", 0.2052, 0.0628, 0.1374], ["H", "2i", 0.2118, 0.8315, 0.918], ["H", "2i", 0.2865, 0.0095, 0.2828], ["H", "2i", 0.3839, 0.7476, 0.3745], ["H", "2i", 0.446, 0.6892, 0.5202], ["O", "2i", 0.1714, 0.2264, 0.2899], ["O", "2i", 0.2479, 0.5185, 0.3876], ["O", "2i", 0.4247, 0.1938, 0.8944]]}}, "values": {"formation_energy_eV_per_atom": -0.267, "energy_above_hull_meV_per_atom": 246, "cohesive_energy_eV_per_atom": 5.1, "band_gap_eV": 1.46, "gap_is_direct": false, "least_direct_gap_eV": 1.76, "density_g_per_cm3": 1.5, "volume_Å3_per_atom": 9.08, "magnetic_order": "none", "covalent_groups_of_non_metals_per_formula_unit": {"C18H16O6": 1}, "dimensions_of_bonding": 0, "is_polar": false, "nearest_neighbours_Å": {"C–H": 1.08, "C–O": 1.23, "C–C": 1.38}, "neighbours": {"C1, C2 and C9": "1 O at 1.23 to 1.34 Å and 2 C at 1.38 to 1.47 Å", "C3 and C5": "1 H at 1.08 Å and 2 C at 1.38 to 1.40 Å (C–C–C 120 to 121°)", "C4 and C7": "3 H at 1.09 Å and 1 O at 1.43 Å", "C6 and C8": "3 C at 1.40 to 1.47 Å", "H1, H2, H3, H4, H5, H6, H7 and H8": "1 C at 1.08 to 1.09 Å", "O1 and O2": "2 C at 1.34 to 1.43 Å (117° apart)", "O3": "1 C at 1.23 Å"}, "lowest_mixture_of_other_formulas": [{"formula": "H2O", "space_group": "R-3", "share_of_atoms": 0.45, "formation_energy_eV_per_atom": -1.067, "structure_is_from": "the Materials Project"}, {"formula": "C", "share_of_atoms": 0.425}, {"formula": "CH4", "space_group": "I-43m", "share_of_atoms": 0.125, "formation_energy_eV_per_atom": -0.258, "structure_is_from": "the Materials Project"}], "energy_above_that_mixture_meV_per_atom": 246}, "measured": ["Measured at 223 K: a = 4.661 Å, b = 8.477 Å, c = 9.811 Å, α = 94.86°, β = 91.41° and γ = 97.28° (Ohta et al., Acta Crystallographica E, 2012; COD 2235810). The relaxed volume is 5.2% smaller. In the measured cell, the relaxed fractional coordinates put every atom but H within 0.08 Å of its measured place, and every H within 0.24 Å. A measured place of H is often rough, above all where it was found with X-rays, which hardly see H and put it too near the atom that it is bonded to.", "Measured: volume 9.57 Å³/atom (223 K, diffraction)."], "notes_on_the_results": {"notes": ["DFT reaches this structure both by itself and after a learned potential has taken the relaxation's first steps. No distortion of lower symmetry was looked for, except any that an order of spins or orbitals brings, so the crystal may be unstable against one.", "Its volume ends 5% smaller than in the measured structure from which it began. The calculation leaves out thermal and zero-point expansion.", "The strongest bonds, judged by their lengths, form separate C₁₈H₁₆O₆ groups, and the shortest contact between those is H–H at 2.33 Å. Between atoms other than H it is O–O at 3.05 Å.", "No moments survive from a start with parallel spins.", "The band gap is indirect, from the zone-boundary point k = (0.5, −0.5, 0.5) to the zone-boundary point k = (0, 0, 0.5). The least direct gap lies at Γ. Here k is in the reciprocal axes of the conventional cell.", "In our tests on crystals of molecules, so narrow a gap in r²SCAN+rVV10 was typically 25 to 40% narrower than HSE06's, which may itself be too narrow."]}, "run_times": {"relaxation_and_ground_state": ["The learned potential PET-MAD, first guess at the structure, which DFT may not use (40 atoms): 35 s on 4 vCPUs (AMD EPYC).", "r²SCAN+rVV10 single point, 2 runs (40 atoms, 30 k-points, spin-polarised): 7 to 9 s each on 16 vCPUs (AMD EPYC).", "r²SCAN+rVV10 relaxation, 5 runs (40 atoms): from 10 s (36 k-points, 2 steps) to 24 s (30 k-points, 13 steps) on 16 vCPUs, summing to 72 s.", "r²SCAN+rVV10 single point with band energies, 3 runs (40 atoms, 36 k-points): from 8 s (bands at 15 k-points) to 25 s (bands at 73 k-points) on 16 vCPUs, summing to 52 s.", "Together these used 40 vCPU-minutes."]}}